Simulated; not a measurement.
{"formula": "BeSnF4", "space_group": "P2_1/m", "property": "one free layer's structure and bands, and the energy to peel it off the crystal", "method": {"name": "r²SCAN+rVV10, with HSE06 for the gap that is marked so", "program": "dft", "known_error": "In our tests its exfoliation energies lay within the wide scatter of measurements for three crystals and 35% under the one measurement for a fourth, the gaps of 11 monolayers were on average a fifth narrower than tunnelling spectra give on a substrate (which itself narrows them), and the ionisation energies of three dichalcogenides were within 0.15 eV of the usual values on a substrate, so that with the narrow gaps their affinities came out 0.4 to 0.6 eV too large, while wide-gap BN's ionisation energy was 1.5 eV too small. Those tests were all without HSE06."}, "notes": ["X lies along the layer's a, and Y along its b.", "Here k is in the reciprocal vectors of the layer's cell.", "The layer's other figures leave out spin–orbit coupling.", "The layer was relaxed with about 14 Å of vacuum between its images, keeping its symmetry, and wasn't tested for distortions or unstable vibrations. Its cell is converged to about 0.3% by its stress, with any steps made between relaxations in fixed cells.", "The space group and the ground state are the bulk crystal's, as are the sizes of the errors in the later notes, though their warnings about the method hold for the layer too.", "The remaining notes are on the crystal's structure and ground state.", "The gap of a halide in r²SCAN+rVV10 is typically 25 to 35% too narrow, by our tests."], "caution": "Some of these results are doubtful; see the notes after them.", "structure": {"free_layer": {"layer_group_in_its_standard_setting": "p2_1/m11", "cell": {"a": 4.8, "b": 6.762, "gamma": 90.0}, "columns": ["element", "x", "y", "height_Å"], "atoms": [["Be", 0.2178, 0.75, -0.497], ["Be", 0.7822, 0.25, 0.497], ["Sn", 0.2479, 0.25, -1.798], ["Sn", 0.7521, 0.75, 1.798], ["F", 0.3002, 0.5642, -1.26], ["F", 0.3002, 0.9358, -1.26], ["F", 0.6521, 0.25, -0.965], ["F", 0.8962, 0.75, -0.179], ["F", 0.1038, 0.25, 0.179], ["F", 0.3479, 0.75, 0.965], ["F", 0.6998, 0.0642, 1.26], ["F", 0.6998, 0.4358, 1.26]], "relaxed_in": "r²SCAN+rVV10"}, "bulk_crystal": {"cell": {"a": 4.805, "b": 6.857, "c": 5.057, "beta": 94.58}, "sites": [["Be", "2e", 0.2317, 0.25, 0.0965], ["Sn", "2e", 0.7281, 0.25, 0.6254], ["F", "2e", 0.3494, 0.25, 0.8157], ["F", "2e", 0.9088, 0.25, 0.0338], ["F", "4f", 0.3298, 0.0708, 0.2628]], "relaxed_in": "r²SCAN+rVV10", "starting_structure": "a calculated one from the Alexandria database"}}, "values": {"exfoliation_energy_meV_per_Å2": 23.4, "exfoliation_energy_meV_per_atom": 64, "exfoliation_energy_without_relaxing_the_layer_meV_per_Å2": 31.4, "layer_band_gap_eV": 5.21, "layer_gap_is_direct": null, "layer_least_direct_gap_eV": 5.28, "layer_least_direct_gap_at": "a point near k = (0.5, 0.43)", "layer_band_gap_hse06_eV": 5.84, "layer_band_gap_with_spin_orbit_eV": 5.18, "layer_ionisation_energy_eV": 6.94, "layer_electron_affinity_eV": 1.73, "layer_magnetic_order": "none", "layer_thickness_between_outermost_nuclei_Å": 3.6, "layer_strain_when_freed_percent": {"least": -1.4, "greatest": -0.1}, "layer_spacing_in_the_crystal_Å": 5.04, "shortest_contact_between_layers_Å": 2.82}, "ground_state": {"method": "r²SCAN+rVV10", "program": "dft", "energy_above_hull_meV_per_atom": 10, "magnetic_order": "none"}, "notes_on_the_results": {"notes": ["The layer's gap comes out indirect, with its valence top at S and its conduction bottom at X, but by under 0.1 eV, too little for the method to settle.", "In HSE06, by the DFT code, at the same positions and without spin–orbit coupling, the layer's gap is 5.84 eV, direct or nearly so. The crystal's gap in HSE06 is 5.64 eV.", "In the DFT code's r²SCAN+rVV10, the layer's gap is 5.18 eV with spin–orbit coupling and 5.21 eV without.", "The shortest contact between the crystal's layers is Sn–F, which may be partly a chemical bond, unlike those in the van der Waals crystals of our tests."]}, "run_times": {"this_property": ["r²SCAN+rVV10 single point, 8 runs (12 atoms): from 9 s (120 k-points) to 14 s (12 k-points, cell with vacuum) on 4 vCPUs, summing to 96 s.", "r²SCAN+rVV10 single point (12 atoms, 120 k-points): 5 s on 16 vCPUs (AMD EPYC).", "r²SCAN+rVV10 relaxation in a fixed cell, 4 runs (12 atoms, 20 k-points, cell with vacuum): from 7 s (5 steps) to 14 s (6 steps) on 16 vCPUs (AMD EPYC), summing to 38 s.", "r²SCAN+rVV10 single point with band energies, 4 runs (12 atoms, cell with vacuum): from 8 s (20 k-points, bands at 52 k-points) to 10 s (20 k-points, bands at 43 k-points) on 16 vCPUs (AMD EPYC), summing to 35 s.", "r²SCAN+rVV10 single point with band energies, 2 runs (12 atoms, bands at 10 k-points, cell with vacuum): 17 s (20 k-points) and 25 s (16 k-points) on 4 vCPUs (Intel Xeon).", "HSE06 single point with band energies, 2 runs (12 atoms): 10 s (45 k-points, bands at 4 k-points) and 16 s (12 k-points, bands at 2 k-points, cell with vacuum) on 16 vCPUs (AMD EPYC).", "r²SCAN+rVV10+SOC single point with band energies (12 atoms, 12 k-points, bands at 15 k-points, cell with vacuum): 10 s on 16 vCPUs (AMD EPYC).", "Together these used 40 vCPU-minutes."]}}